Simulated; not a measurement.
{"formula": "LiInO2", "space_group": "I4_1/amd", "property": "relaxed structure and formation energy", "method": {"name": "r²SCAN", "program": "dft", "known_error": "On oxides and halides in our tests, it missed measured formation enthalpies by 0.07 eV per atom and volumes by 1% on average. Its competing phases and elements may have used any of our builds. Put on one zero, their energies agreed within 0.13 meV per atom in nine of ten, but about one magnetic run in fifty ended in another state."}, "notes": ["A learned potential took the relaxation's first steps, and DFT finished it. No distortion of lower symmetry was looked for, except any that an order of spins or orbitals brings, so the crystal may be unstable against one.", "The hull is built from a list of measured and predicted phases of these elements, in the same method. Most of those were relaxed by a learned potential and then loosely by DFT, which in a few left the potential's cell as it was.", "The formation energy is relative to bcc Li, tetragonal In and O₂ molecules.", "The gap in r²SCAN is typically 20 to 30% too narrow, by our tests."], "values": {"formation_energy_eV_per_atom": -1.95, "energy_above_hull_meV_per_atom": 0, "cohesive_energy_eV_per_atom": 4.36, "band_gap_eV": 2.55, "gap_is_direct": false, "least_direct_gap_eV": 3.22, "density_g_per_cm3": 5.86, "volume_Å3_per_atom": 10.9, "magnetic_order": "none", "dimensions_of_bonding": 3, "is_polar": false, "nearest_neighbours_Å": {"In–O": 2.17, "Li–O": 2.17}, "neighbours": {"Li": "6 O (4 at 2.17 and 2 at 2.48 Å) [LiO₆ octahedron, uneven bonds, angles 86 to 94°]", "In": "6 O (4 at 2.17 and 2 at 2.18 Å) [InO₆ octahedron, angles 86 to 94°]", "O": "3 Li (2 at 2.17 and 1 at 2.48 Å) and 3 In (2 at 2.17 and 1 at 2.18 Å)"}, "shortest_distances_of_other_pairs_Å": {"Li–In": 3.06, "Li–Li": 3.18, "In–In": 3.18}, "lowest_mixture_of_other_formulas": [{"formula": "In2O3", "space_group": "Ia-3", "share_of_atoms": 0.5, "formation_energy_eV_per_atom": -1.851, "structure_is_from": "the Materials Project"}, {"formula": "Li5InO4", "space_group": "P2/m", "share_of_atoms": 0.5, "formation_energy_eV_per_atom": -1.965, "structure_is_by_analogy": true}], "energy_above_that_mixture_meV_per_atom": -42}, "measured": ["The measured optical gap is 4 eV, from a Tauc plot, at an unstated temperature, by diffuse reflectance, on a powder, taken here to be of the form with space group I4_1/amd (Gelin et al., arXiv:2303.03332, 2023).", "Measured: band gap 4.0 eV (tetragonal, powder, UV-vis diffuse reflectance).", "Measured: optical gap 4.0 eV (from a Tauc plot, at an unstated temperature, by diffuse reflectance, on a powder)."], "structure": {"origin_choice": 2, "cell": {"a": 4.325, "c": 9.319}, "sites": [["Li", "4a", 0, 0.75, 0.125], ["In", "4b", 0, 0.25, 0.375], ["O", "8e", 0, 0.25, 0.141]], "relaxed_in": "r²SCAN", "before_relaxation": {"source": "a calculated one from the Materials Project", "space_group": "I4_1/amd", "origin_choice": 2, "cell": {"a": 4.332, "c": 9.285}, "sites": [["Li", "4a", 0, 0.75, 0.125], ["In", "4b", 0, 0.25, 0.375], ["O", "8e", 0, 0.25, 0.1397]]}}, "notes_on_the_results": {"notes": ["Through its 6 O, Li shares edges with 4 Li and 8 In, and corners with 4 Li (Li–O–Li 172°) and 2 In. Through its 6 O, In shares edges with 8 Li and 4 In, and corners with 2 Li and 4 In (In–O–In 172°).", "Another structure of this formula, one from the Materials Project in space group I4_1md, is level with the crystal, and has nearly the same volume.", "The relaxed crystal is itself among the listed phases, one from the Materials Project, and the Materials Project or the COD lists a sample in its space group.", "No moments survive from a start with parallel spins.", "The band gap is indirect, from a point near k = (0.46, 0.46, 0) to Γ. The least direct gap lies at Γ. Here k is in the reciprocal axes of the conventional cell."]}, "run_times": {"relaxation_and_ground_state": ["r²SCAN single point, 2 runs (8 atoms): 8 s (128 k-points, spin-polarised) and 9 s (432 k-points) on 4 vCPUs (Intel Xeon).", "r²SCAN relaxation (8 atoms, 128 k-points, 6 steps): 8 s on 4 vCPUs (Intel Xeon).", "r²SCAN single point with band energies, 3 runs (8 atoms, 128 k-points): from 8 s (bands at 8 k-points) to 12 s (bands at 70 k-points) on 4 vCPUs (Intel Xeon), summing to 28 s.", "Together these used 3.5 vCPU-minutes."]}}